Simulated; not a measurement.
{"formula": "Tl6MnNbS8", "space_group": "P-43m", "property": "effective masses", "method": {"name": "r²SCAN+rVV10 without spin–orbit coupling or phonons, as the bare bands' conductivity masses, averaged over each edge's carriers at 300 K", "program": "The DFT code and BoltzTraP2 26.3.1", "known_error": "We have no test on magnets, whose masses depend strongly on the functional."}, "notes": ["The distance to the next band is the least at one k-point, among the states within 0.1 eV of the edge.", "A density-of-states mass is that of one band with both spins which would hold as many carriers.", "Spin–orbit coupling splits a degenerate valence top, and in our tests on nine cubic crystals made the holes' density-of-states mass 1.8 times lighter.", "The moments are held in their order, which a real crystal may have lost at 300 K. Another order, even of nearly the same energy, can halve or double a heavy mass.", "The calculated cell is nearly 2 copies of a smaller one. That folds the bands, so the next band can be the same one, brought from another wavevector.", "The remaining notes are on the crystal's structure and ground state.", "The ground state's two gaps alone don't show whether spin–orbit coupling has inverted the bands.", "r²SCAN+rVV10 can choose the wrong magnetic order, or give one to a crystal that really has none."], "caution": "Some of these results are doubtful; see the notes after them.", "structure": {"cell": {"a": 7.557}, "sites": [["Tl", "3c", 0, 0.5, 0.5], ["Tl", "3d", 0.5, 0, 0], ["Mn", "1a", 0, 0, 0], ["Nb", "1b", 0.5, 0.5, 0.5], ["S", "4e", 0.1613, 0.1613, 0.1613], ["S", "4e", 0.6743, 0.6743, 0.6743]], "relaxed_in": "r²SCAN+rVV10", "starting_structure": "a calculated one, made by putting other elements into a structure from the Materials Project or the Crystallography Open Database and relaxing it with the learned potential PET-OMat"}, "values": {"electron_mass_mₑ": 0.56, "electron_density_of_states_mass_mₑ": 0.99, "effective_density_of_conduction_states_at_300_K_per_cm3": 2.5e+19, "distance_to_the_next_conduction_band_of_its_spin_eV": 0.0, "distance_to_the_conduction_bottom_of_the_other_spin_eV": 0.75, "hole_mass_mₑ": 0.25, "hole_density_of_states_mass_mₑ": 0.52, "effective_density_of_valence_states_at_300_K_per_cm3": 9.5e+18, "distance_to_the_next_valence_band_of_its_spin_eV": 0.0, "distance_to_the_valence_top_of_the_other_spin_eV": 1.52}, "ground_state": {"method": "r²SCAN+rVV10", "program": "dft", "energy_above_hull_meV_per_atom": 46, "magnetic_order": "ferromagnetic"}, "notes_on_the_results": {"notes": ["Spin–orbit coupling, which is left out, takes much of r²SCAN+rVV10's gap, so the real masses may be far from these, and even several times lighter.", "Three bands of one spin meet at the conduction bottom, to within 5 meV.", "Two bands of one spin meet at the valence top, to within 5 meV.", "The gap of these bands, 0.12 eV, is well under HSE06's, 0.46, but HSE06 can overstate the gaps of such compounds, so either may be the nearer.", "The real crystal may be a metal, without these band edges.", "The remaining notes are on the crystal's structure and ground state.", "The gap depends on the magnetic order: on the k-points of the final runs in r²SCAN+rVV10, an order with opposed spins at +7.7 meV per Mn has a gap about 0.9 eV wider than the given order's.", "Calculated moments can open a gap as narrow as this crystal's in one that is really a metal, as r²SCAN's do in TaSe₂, though a real gap may also be wider."]}, "run_times": {"this_property": ["r²SCAN+rVV10 single point with band energies, 7 runs (16 atoms, 128 k-points, spin-polarised): from 14 s (bands at 14 k-points) to 4.0 min (bands at 320 k-points) on 16 vCPUs (Intel Xeon), summing to 9.2 min.", "BoltzTraP2, band interpolation and Boltzmann transport (16 atoms, 5 bands, 327 irreducible k-points): 4 s on 4 vCPUs (AMD EPYC).", "Together these used 2.5 vCPU-hours."]}}